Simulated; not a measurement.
{"formula": "Tl2CaCoF6", "space_group": "R-3m", "property": "refractive index and optical absorption", "method": {"name": "r²SCAN+U by independent particles, moved to HSE06's gap, without excitons, local fields, phonons or spin–orbit coupling", "program": "dft", "known_error": "We have no test on magnets, and in our tests on 54 other crystals with direct gaps over 1.2 eV, it missed the refractive index measured below the gap by 3% on average."}, "notes": ["In a magnet one shift for all transitions is crude, and those within an ion's own shell, which colour many such crystals, are missing. If p, d or f levels of Tl form a band edge, spin–orbit coupling mixes them, which can brighten a weak or forbidden transition, though not one that parity forbids.", "Spin–orbit coupling, which is left out, narrows the band gap by an estimated 0.23 eV, and may move the onsets by as much.", "The onsets share the error of HSE06's gap. In our tests on 44 magnetic insulators of 3d metals, HSE06 missed the measured gap, mostly an edge of absorption, by 0.7 eV on average, and was usually too wide.", "Coordinates of k are in the reciprocal axes of the conventional cell.", "The remaining notes are on the crystal's structure and ground state.", "In our tests on five chlorides and bromides, the gap in r²SCAN with a U was up to 1.5 eV too narrow. We have tested no fluoride, whose gap may be several eV too narrow.", "With spin–orbit coupling a gap in r²SCAN+U is usually too narrow, so it needn't be nearer the real one than the gap without.", "r²SCAN+U can choose the wrong magnetic order, or give one to a crystal that really has none.", "With a U, an order of the d orbitals can distort a crystal far more than it really does."], "caution": "The crystal's structure or ground state is in some doubt; see the notes after the results.", "values": {"refractive_index_at_long_wavelengths": 1.76, "electronic_permittivity": 3.09, "refractive_index_at_589_nm": 1.79, "abbe_number": 35, "onset_of_direct_absorption_at_1_per_μm_eV": 5.44, "onset_above_band_gap_eV": 1.22, "onset_of_direct_absorption_at_10_per_μm_eV": 5.61, "direct_absorption_at_589_nm_per_μm": 0, "efficiency_of_an_ideal_solar_cell_0.5_μm_thick_by_direct_absorption_percent": 0.0}, "structure": {"cell": {"a": 6.045, "c": 14.891}, "sites": [["Tl", "6c", 0, 0, 0.247], ["Ca", "3a", 0, 0, 0], ["Co", "3b", 0, 0, 0.5], ["F", "18h", 0.1611, 0.8389, 0.5781]], "relaxed_in": "r²SCAN+U (U = 2.3 eV on Co)", "starting_structure": "a calculated one from the Alexandria database"}, "ground_state": {"method": "r²SCAN+U", "program": "dft", "energy_above_hull_meV_per_atom": 11, "magnetic_order": "ferromagnetic", "kind_of_order_is_decided_in_this_method": false}, "notes_on_the_results": {"notes": ["Every transition is moved up by 0.70 eV, which makes the least direct gap 4.22 eV, as in HSE06. That is also its band gap.", "The transition across r²SCAN+U's least direct gap, at the zone-boundary point k = (0, 0.5, 1), is forbidden or nearly so: its Kane energy 2|p|²/m is under 0.01 eV. The first transition at that point whose mean Kane energy is 1 eV or more lies 1.25 eV higher.", "Direct absorption that is under 1 per μm, but can still matter in a thick piece, begins at the least direct gap of 4.22 eV.", "The polarisations' onsets lie close together: their spread, from where one reaches 1 per μm to where all do, is 0.07 eV.", "Up to 11 eV, the mean ε₂, smoothed by 0.1 eV, has peaks of 4.8 at 8.6 eV and 2.5 at 10.3 eV.", "The remaining notes are on the crystal's structure and ground state.", "The crystal's structure is within 0.1 Å of space group Fm-3m.", "The crystal's relaxation began in space group I4/mmm with 10 atoms in the primitive cell, and didn't keep that symmetry.", "The magnetic order is undecided, since the lowest states are too close to rank with confidence."]}, "run_times": {"this_property": ["HSE06 single point with band energies (10 atoms, 3×3×3 k-mesh, bands at 7 k-points, spin-polarised): 30 s on 16 vCPUs (Intel Xeon).", "r²SCAN+U single point with independent-particle optics (10 atoms, 6×6×6 k-mesh, 92 bands, k·p interpolation between the k-points, spin-polarised): 53 s on 16 vCPUs (Intel Xeon).", "r²SCAN+U single point with independent-particle optics (10 atoms, 6×6×6 k-mesh, 1 k-point for the optics, 29 empty bands, spin-polarised): 57 s on 16 vCPUs (Intel Xeon).", "Together these used 37 vCPU-minutes."]}}